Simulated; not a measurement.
{"property": "formation energy and charge levels of a defect in a 2D semiconductor or insulator", "host": "monolayer MoSi₂N₄ (MoSi₂N₄ type (α₁))", "formula": "MoSi2N4", "defect": "an interstitial of Mo inside the layer", "symbol": "Mo_i", "series": ["Interstitials in monolayer MoSi₂N₄, with what is put in changing", "Monolayers with Mo as an interstitial, with the host changing"], "method": "Plane-wave PAW DFT in our DFT code, on a free-standing monolayer that repeats only in its plane, with no symmetry and no vibrations. r²SCAN+rVV10 made 83 rough relaxations in a cell of 112 sites at one k-point, from different sites, remade bonds, random moves and net spins, and from the lowest neutral shapes among 120 relaxations in the learned potential PET-MAD and in another. r²SCAN+rVV10 relaxed the lowest few at each charge in the main cell of 252 sites at Γ, and HSE06, which has no dispersion here, relaxed the lowest few of those, and each charge's shape at the next. r²SCAN+rVV10 also tried HSE06's lowest. rev-vdW-DF2 relaxed only r²SCAN+rVV10's lowest, or failing that HSE06's. Each of these three functionals has its own lattice, which is held. Forces were brought under 0.025 eV/Å. The charges from −2 to +2 were tried. The screened hybrid is a single point on HSE06's structure. It is r²SCAN with a share of exact exchange that follows the sheet's calculated screening, from 10% at short range to 100% at long range. Spin–orbit coupling is only in the values that name it, which are single points with any moment along the normal. Each listed charge's lowest state in the main cell was tested by our DFT code's search for lower electronic states. A charged cell is corrected to a lone defect by our own form of the dielectric-slab correction (after Komsa and others, Phys. Rev. X 4, 031044), with r²SCAN+rVV10's static polarisabilities and the far atoms' potentials.", "lab_check_and_known_error": "This kind missed its lab check for levels, sites and ionisation energies, and passed it for the type of doping. The levels were measured by tunnelling in Mo and W dichalcogenides on substrates, while these sheets are free, and are themselves uncertain by 0.1 to 0.35 eV. With spin–orbit shifts added, HSE06's one-electron levels missed 21 measured depths by 0.30 eV on average (14% of the gap, against a mark of 10%), mostly by being shallower, and ordered 87% of clearly different pairs rightly. Its charge transition levels missed 12 by 0.29 eV (15%), the screened hybrid's by 0.27 (14%), and both ordered only 55% rightly. HSE06 had the measured type of doping in 24 of 26 cases, and the site, shape or spin in 10 of 14, some of them measured on thicker crystals, and two hosts' ionisation energies missed by 3% on average. Before doubtful measurements were set aside those were 25 of 29, 10 of 15 and, for three hosts, 6%. No formation energy was checked against a measurement. In r²SCAN+rVV10, and mostly in Mo and W dichalcogenides, a cell about twice as large moved formation energies and levels by 0.02 eV on average (under 1% of the mean energy or gap), though a shallow carrier's can move by 0.2. In that functional VASP repeated 49 formation energies to 0.02 eV on average (0.7% of their mean size), and 99 levels to under 0.01 eV (0.3% of the gap). In 59 cases from across this kind, a search with three times the starts found an HSE06 state that was over 0.1 eV lower (4% of a typical gap) at 10 of 195 charges, by up to 0.85 eV, though at none in a Mo or W dichalcogenide.", "definitions": "A defect counts as named while its guests stay near their sites and no other atom leaves its own by most of a bond. Other defects of the same atoms, such as swaps, weren't searched in full. Charge transition levels are thermodynamic, between the lowest shapes and spins found at each charge, and include the weakly screened energy of charging a sheet in vacuum. Of the band gaps, only the screened hybrid's and G₀W₀'s have that energy too, so a level just beyond another method's edge (a negative depth) can be inside a free sheet's gap. The screened hybrid's depths can be a few tenths of an eV too large, as its gap is mostly wider than G₀W₀'s and lacks spin–orbit coupling. A substrate or a dielectric would narrow the gap, and make donors and acceptors shallower. A carrier spreads over the cell if its mean weight on the outer half of the atoms is over 60% of that on all. A charge that is only such a carrier isn't counted, and a method that doesn't hold a charge has no value for its levels. A defect that is positive at mid-gap acts as a donor, and one that is negative as an acceptor, while a neutral one may still be a deep trap. There two charges are given where a level lies within 0.1 eV, and a neutral defect's spread carrier counts as given up. The screening length is 2π times the in-plane polarisability. One-electron levels are Kohn–Sham eigenvalues above that method's valence band, aligned by the far atoms with no charge correction. They're among the ten bands on either side of the last filled one, less those that spread over the cell. Without spin or spin–orbit coupling each holds two electrons. HSE06's solid reservoirs have r²SCAN+rVV10's cells, which are scaled to its own minimum unless they hold layers, chains or molecules. In a limit that is rich in one of the host's elements, the monolayer sets the other's, and no further compound is considered. A method in which the monolayer is unstable against its elements has no such limits. Heights count from the bent sheet, and nearest atoms are in Å from the defect's middle, with z along the normal. Moments are Hirshfeld's. A small v is a vacancy.", "notes": ["In HSE06 and r²SCAN+rVV10 neutral Mo_i is metastable, since the same atoms are lower as another defect, which is described at the end. No barrier between them was calculated, and no other neutral value is of that form.", "In HSE06 the level to the charge -2 lies well inside the conduction band, and isn't listed.", "In the screened hybrid the charge +2 is stable over less than 0.15 eV, which is within the method's error.", "In the screened hybrid the charge -1 is stable over less than 0.15 eV, which is within the method's error."], "host_values": {"lattice_constants_Å": {"HSE06": [2.883], "r²SCAN+rVV10": [2.89], "rev-vdW-DF2": [2.903]}, "bonds_in_HSE06_Å": {"Si–N": [1.73, 1.74], "Mo–N": [2.07]}, "band_gap_eV": {"HSE06": 2.28, "screened hybrid": 2.85, "r²SCAN+rVV10": 1.9, "rev-vdW-DF2": 1.77, "r²SCAN+rVV10 with spin–orbit coupling": 1.9, "G₀W₀ from r²SCAN, on HSE06's structure": 2.65}, "valence_band_from_the_vacuum_eV": {"HSE06": -5.79, "screened hybrid": -6.03, "r²SCAN+rVV10": -5.47, "rev-vdW-DF2": -5.58, "r²SCAN+rVV10 with spin–orbit coupling": -5.47}, "static_screening_length_in_r²SCAN+rVV10_Å": 49.4, "formation_energy_eV_per_formula_unit": {"HSE06": -7.01, "r²SCAN+rVV10": -7.9, "rev-vdW-DF2": -7.17}}, "formation_energy_when_neutral_eV": {"caution": "Some of these results are doubtful; see the notes after them.", "from bcc Mo": {"HSE06": 8.46, "r²SCAN+rVV10": 8.46, "rev-vdW-DF2": 8.01}, "notes_on_the_results": {"caution": ["At the charge 0 the same atoms were 3.2 eV lower as another defect, in HSE06, which isn't counted."]}}, "energy_released_as_the_free_neutral_atom_joins_the_sheet_eV": {"HSE06": -3.19, "r²SCAN+rVV10": -2.47, "rev-vdW-DF2": -1.25}, "charge_with_the_Fermi_level_at_mid_gap": {"HSE06": "0", "screened hybrid": "0", "r²SCAN+rVV10": "0", "rev-vdW-DF2": "0"}, "charges_stable_within_the_gap": {"HSE06": [1, 0], "screened hybrid": [2, 1, 0, -1]}, "charge_transition_levels": [{"transition": "(+2/+1)", "from_the_vacuum_eV": {"HSE06": -5.96, "screened hybrid": -5.92, "r²SCAN+rVV10": -5.88, "rev-vdW-DF2": -6.01, "r²SCAN+rVV10 with spin–orbit coupling": -5.88}, "above_the_valence_band_eV": {"HSE06": -0.16, "screened hybrid": 0.11, "r²SCAN+rVV10": -0.4, "rev-vdW-DF2": -0.43, "r²SCAN+rVV10 with spin–orbit coupling": -0.4}, "below_the_conduction_band_eV": {"HSE06": 2.45, "screened hybrid": 2.74, "r²SCAN+rVV10": 2.31, "rev-vdW-DF2": 2.2, "r²SCAN+rVV10 with spin–orbit coupling": 2.3}}, {"transition": "(+1/0)", "caution": "Some of these results are doubtful; see the notes after them.", "from_the_vacuum_eV": {"HSE06": -5.1, "screened hybrid": -5.04, "r²SCAN+rVV10": -5.0, "rev-vdW-DF2": -5.18, "r²SCAN+rVV10 with spin–orbit coupling": -5.0}, "above_the_valence_band_eV": {"HSE06": 0.7, "screened hybrid": 0.98, "r²SCAN+rVV10": 0.47, "rev-vdW-DF2": 0.4, "r²SCAN+rVV10 with spin–orbit coupling": 0.47}, "below_the_conduction_band_eV": {"HSE06": 1.59, "screened hybrid": 1.87, "r²SCAN+rVV10": 1.43, "rev-vdW-DF2": 1.37, "r²SCAN+rVV10 with spin–orbit coupling": 1.43}, "notes_on_the_results": {"caution": ["At the charge 0 the same atoms were 3.2 eV lower as another defect, in HSE06, which isn't counted."]}}, {"transition": "(0/-1)", "caution": "Some of these results are doubtful; see the notes after them.", "from_the_vacuum_eV": {"HSE06": -3.22, "screened hybrid": -3.22, "r²SCAN+rVV10": -3.26, "rev-vdW-DF2": -3.46, "r²SCAN+rVV10 with spin–orbit coupling": -3.26}, "above_the_valence_band_eV": {"HSE06": 2.58, "screened hybrid": 2.8, "r²SCAN+rVV10": 2.22, "rev-vdW-DF2": 2.12, "r²SCAN+rVV10 with spin–orbit coupling": 2.21}, "below_the_conduction_band_eV": {"HSE06": -0.29, "screened hybrid": 0.05, "r²SCAN+rVV10": -0.31, "rev-vdW-DF2": -0.35, "r²SCAN+rVV10 with spin–orbit coupling": -0.31}, "notes_on_the_results": {"caution": ["At the charge 0 the same atoms were 3.2 eV lower as another defect, in HSE06, which isn't counted."]}}], "agreement_of_the_methods": "HSE06, r²SCAN+rVV10 and rev-vdW-DF2 agree on the sign of the formation energy from the elements, and span 0.45 eV, or 5% of the largest. HSE06, screened hybrid, r²SCAN+rVV10 and rev-vdW-DF2 agree on its charge at mid-gap. From the vacuum, the 4 functionals' (+2/+1) levels span 0.13 eV, or 6% of HSE06's gap. From the vacuum, the 4 functionals' (+1/0) levels span 0.18 eV, or 8% of HSE06's gap. From the vacuum, the 4 functionals' (0/-1) levels span 0.24 eV, or 11% of HSE06's gap.", "states": [{"charge": 2, "method": "HSE06", "net_spin_μB": 0, "structure": "One Mo lies 1.02 Å along the normal from a site of Mo, with 3 N at 1.95 Å, 7 Mo at 2.05 and 3.11 (×6) Å and 3 Si at 2.73 Å. From it, that site's other neighbours are 3 N at 3.06 Å. One Mo lies 1.02 Å along the normal from a site of Mo, with 3 N at 1.95 Å, 7 Mo at 2.05 and 3.11 (×6) Å and 3 Si at 2.73 Å.", "Bader_charges_e": ["Mo +1.21", "Mo +1.21"], "one_electron_levels_in_the_gap_eV": {"HSE06": ["0.97: empty, 55% on Mo, 41% on N"], "r²SCAN+rVV10 with spin–orbit coupling": ["0.57 (×2): empty"]}, "charge_correction_eV": 4.47, "nearest_atoms": ["Mo 0.00 0.00 1.02", "Mo 0.00 0.00 -1.02", "N 0.00 1.92 1.35", "N 1.66 -0.96 1.35", "N 1.66 -0.96 -1.35", "N -1.66 -0.96 1.35", "N -1.66 -0.96 -1.35", "N 0.00 1.92 -1.35", "Si 0.00 1.74 3.13", "Si 0.00 1.75 -3.13", "Si 1.51 -0.87 3.13", "Si 1.51 -0.87 -3.13", "Si -1.51 -0.87 3.13", "Si -1.51 -0.87 -3.13", "Mo 1.44 2.56 0.00", "Mo -2.94 -0.03 0.00", "Mo -1.50 -2.53 0.00", "Mo -1.44 2.56 0.00", "Mo 1.50 -2.53 0.00", "Mo 2.94 -0.03 0.00", "N 1.44 0.83 3.49", "N -1.44 0.83 -3.49", "N 1.44 0.83 -3.49", "N 0.00 -1.67 3.49", "N 0.00 -1.67 -3.49", "N -1.44 0.83 3.49"]}, {"charge": 1, "method": "HSE06", "net_spin_μB": 1, "structure": "One Mo lies 1.02 Å along the normal from a site of Mo, with 3 N at 1.94 Å, 7 Mo at 2.04 and 3.11 (×6) Å and 3 Si at 2.73 Å. From it, that site's other neighbours are 3 N at 3.06 Å. One Mo lies 1.02 Å along the normal from a site of Mo, with 3 N at 1.94 Å, 7 Mo at 2.04 and 3.11 (×6) Å and 3 Si at 2.73 Å.", "largest_moments_μB": ["Mo 0.10", "Mo 0.10", "Mo 0.10", "Mo 0.10", "Mo 0.10", "Mo 0.10"], "Bader_charges_e": ["Mo +1.23", "Mo +1.23"], "one_electron_levels_in_the_gap_eV": {"HSE06": ["0.59: up, filled, 54% on Mo, 42% on N", "1.20: down, empty, 56% on Mo, 40% on N, 5% on Si"], "r²SCAN+rVV10 with spin–orbit coupling": ["0.54: filled", "0.80: empty"]}, "charge_correction_eV": 1.14, "nearest_atoms": ["Mo 0.00 0.00 1.02", "Mo 0.00 0.00 -1.02", "N 0.00 1.91 -1.37", "N 1.66 -0.96 1.37", "N 0.00 1.91 1.37", "N 1.65 -0.96 -1.37", "N -1.66 -0.96 -1.37", "N -1.66 -0.96 1.37", "Si 1.51 -0.87 3.13", "Si 0.00 1.74 -3.13", "Si -1.51 -0.87 -3.13", "Si 0.00 1.74 3.13", "Si 1.51 -0.87 -3.13", "Si -1.51 -0.87 3.13", "Mo -2.94 -0.02 0.00", "Mo -1.49 -2.53 0.00", "Mo -1.45 2.56 0.00", "Mo 1.49 -2.53 0.00", "Mo 2.94 -0.02 0.00", "Mo 1.45 2.55 0.00", "N 1.45 0.84 3.51", "N -1.45 0.84 -3.51", "N 0.00 -1.67 3.51", "N 1.45 0.84 -3.51", "N 0.00 -1.67 -3.51", "N -1.45 0.84 3.51"]}, {"charge": 0, "method": "HSE06", "net_spin_μB": 0, "structure": "One Mo lies 1.02 Å along the normal from a site of Mo, with 3 N at 1.94 Å, 7 Mo at 2.03 and 3.10 (×6) Å and 3 Si at 2.74 Å. From it, that site's other neighbours are 3 N at 3.07 Å. One Mo lies 1.02 Å along the normal from a site of Mo, with 3 N at 1.94 Å, 7 Mo at 2.03 and 3.10 (×6) Å and 3 Si at 2.74 Å.", "Bader_charges_e": ["Mo +1.26", "Mo +1.26"], "one_electron_levels_in_the_gap_eV": {"HSE06": ["0.83: filled, 55% on Mo, 41% on N"], "r²SCAN+rVV10 with spin–orbit coupling": ["0.78 (×2): filled"]}, "nearest_atoms": ["Mo 0.00 0.00 1.02", "Mo 0.00 0.00 -1.02", "N 0.00 1.90 1.39", "N 0.00 1.90 -1.39", "N 1.65 -0.95 1.39", "N 1.65 -0.95 -1.39", "N -1.65 -0.95 1.39", "N -1.65 -0.95 -1.39", "Si 0.00 1.74 3.13", "Si 0.00 1.74 -3.13", "Si 1.51 -0.87 3.13", "Si 1.51 -0.87 -3.13", "Si -1.51 -0.87 3.13", "Si -1.51 -0.87 -3.13", "Mo -1.45 2.54 0.00", "Mo 1.48 -2.53 0.00", "Mo 2.93 -0.01 0.00", "Mo 1.45 2.54 0.00", "Mo -2.93 -0.01 0.00", "Mo -1.48 -2.53 0.00", "N -1.45 0.84 3.54", "N 1.45 0.84 3.54", "N 1.45 0.84 -3.54", "N -1.45 0.84 -3.54", "N 0.00 -1.68 3.54", "N 0.00 -1.68 -3.54"]}, {"charge": -1, "method": "HSE06", "net_spin_μB": 1, "structure": "One Mo lies 1.03 Å along the normal from a site of Mo, with 3 N at 1.94 Å, 7 Mo at 2.07 and 3.11 (×6) Å and 3 Si at 2.69 Å. From it, that site's other neighbours are 3 N at 3.08 Å. One Mo lies 1.03 Å along the normal from a site of Mo, with 3 N at 1.94 Å, 7 Mo at 2.07 and 3.11 (×6) Å and 3 Si at 2.69 Å.", "largest_moments_μB": ["Mo 0.15", "Mo 0.15"], "Bader_charges_e": ["Mo +1.12", "Mo +1.12"], "one_electron_levels_in_the_gap_eV": {"HSE06": ["0.10 (×2): up, filled, 70% on Mo, 27% on N", "0.91: up, filled, 55% on Mo, 40% on N, 5% on Si", "1.70: up, filled, 37% on N, 32% on Mo, 31% on Si", "0.12 (×2): down, filled, 70% on Mo, 27% on N", "0.98: down, filled, 54% on Mo, 41% on N, 5% on Si"], "r²SCAN+rVV10 with spin–orbit coupling": ["0.12 (×2): filled", "0.17 (×2): filled", "0.86: filled", "0.92: filled", "1.47: filled"]}, "charge_correction_eV": 1.11, "nearest_atoms": ["Mo 0.00 0.00 1.03", "Mo 0.00 0.00 -1.03", "N 0.00 1.90 1.39", "N 0.00 1.90 -1.39", "N 1.65 -0.95 1.39", "N 1.65 -0.95 -1.39", "N -1.65 -0.95 1.39", "N -1.65 -0.95 -1.39", "Si 0.00 1.69 3.12", "Si 0.00 1.69 -3.12", "Si 1.46 -0.85 3.12", "Si 1.46 -0.85 -3.12", "Si -1.46 -0.85 3.12", "Si -1.46 -0.85 -3.12", "Mo 1.48 -2.53 0.00", "Mo 2.93 -0.01 0.00", "Mo -2.93 -0.01 0.00", "Mo -1.48 -2.53 0.00", "Mo -1.45 2.54 0.00", "Mo 1.45 2.54 0.00", "N 1.48 0.86 3.60", "N -1.48 0.86 3.60", "N -1.48 0.86 -3.60", "N 1.48 0.86 -3.60", "N 0.00 -1.72 3.60", "N 0.00 -1.72 -3.60"]}], "the_same_neutral_atoms_as_another_defect": {"lower_by_eV": {"HSE06": 3.2, "r²SCAN+rVV10": 2.73}, "method": "HSE06", "net_spin_μB": 6, "structure": "One Mo lies 4.10 Å beyond the sheet's outer plane of atoms, in line with a site of N along the normal, with 1 N at 4.10 Å and 3 Si at 4.89 Å. No covalent bond's length joins the Mo to the sheet."}, "run_times": ["r²SCAN+rVV10 single point in our DFT code (112 atoms): 21 s on 4 vCPUs (AMD EPYC).", "r²SCAN+rVV10 rough relaxations of the search, up to eight in turn, in our DFT code, 15 runs (113 atoms): 133 to 4,704 s each on 4 vCPUs (AMD EPYC, Intel Xeon).", "relaxations with a learned potential, and not DFT (113 atoms): 21 s on one shared H100.", "relaxations with the learned potential PET-MAD, and not DFT (113 atoms): 501 s on 16 vCPUs (AMD EPYC).", "r²SCAN+rVV10 single point in our DFT code, 7 runs (252 to 253 atoms): 46 to 384 s each on 16 vCPUs (AMD EPYC, Intel Xeon).", "r²SCAN+rVV10 relaxation in our DFT code, 7 runs (253 atoms): 83 to 532 s each on 16 vCPUs (AMD EPYC, AMD EPYC 9755, Intel Xeon).", "HSE06 single point in our DFT code (252 atoms): 15 s on one H200.", "HSE06 relaxation in our DFT code, 6 runs (253 atoms): 16 to 33 s each on one H100.", "r²SCAN+rVV10 search for a lower electronic state in our DFT code, 6 runs (253 atoms): 1,062 to 1,835 s each on 16 vCPUs (Intel Xeon).", "HSE06 search for a lower electronic state in our DFT code, 6 runs (253 atoms): 58 to 100 s each on one H100.", "screened hybrid single point in our DFT code (252 atoms): 31 s on one H200.", "screened hybrid single point with a search for a lower electronic state in our DFT code, 5 runs (253 atoms): 72 to 165 s each on one H100.", "rev-vdW-DF2 single point in our DFT code (252 atoms): 52 s on 16 vCPUs (AMD EPYC).", "rev-vdW-DF2 relaxation with a search for a lower electronic state in our DFT code, 5 runs (253 atoms): 293 to 698 s each on 16 vCPUs (AMD EPYC, AMD EPYC 9755, Intel Xeon).", "r²SCAN+rVV10 spin–orbit single point in our DFT code (252 atoms): 25 s on one H200.", "r²SCAN+rVV10 spin–orbit single point with a search for a lower electronic state in our DFT code, 5 runs (253 atoms): 29 to 58 s each on one H100."]}